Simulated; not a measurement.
{"material": "amorphous SiO₂/largely crystalline HfO₂ with an oxide layer of 50% Lu and 50% Mg", "family": "dipole layers between amorphous silica and largely crystalline hafnia", "design": {"dopant": "Mg", "codopant": "Lu", "share": 50}, "added_cations_1e14_per_cm2": {"Lu": 3.63, "Mg": 3.63}, "method": "Learned potentials made this structure. NEP89 quenched the two films, and PET-MAD relaxed them, and then, with every mass set to 25 u, melted the middle of the stack at 5000 K, held it at 3200 K for 4.5 ps, cooled it to 1400 K in 9 ps and then to 100 K, and relaxed it. r²SCAN at 500 eV (PAW, Γ point, dipole correction) then relaxed it for up to 12 steps, towards 0.12 eV/Å. Atoms tagged 0 stayed where the potentials put them, and those tagged 2 moved as one body. The undoped stacks' and crystalline oxides' values were calculated beforehand in the DFT code, with the same PAW files. A threshold shift is the vacuum step of a blank, which is the same stack with a layer of HfO₂, less this stack's.", "check_against_measurements": "This method missed its check: for six elements, differences between mean shifts were 0.32 V off, where 0.25 was allowed and predicting no change gives 0.44. That supports a large change's direction, and not its size. The other quantities are unchecked. No measured shift was compared for Lu.", "limits": "There is no silicon channel, gate metal or fixed charge, and the layer was put at the interface by hand. The potentials have no explicit long-range electrostatics. PET-MAD's energies favour large dipoles more than r²SCAN's do, so it probably exaggerates differences between layers. The slab's free faces can set its gap. The melt's height is fixed by an assumed volume for each oxide, which the added thickness mostly repeats.", "note": "This is one small glass. Its step scatters from glass to glass by 0.6 to 1.2 V, depending on the layer, so only the mean of many is a prediction. A state's shares are as the DFT code divides it among the atoms, and another division would give other shares.", "zero_of_the_shifts": "The blank only adds HfO₂ to HfO₂, which should shift nothing, yet its vacuum step lies 0.26 ± 0.05 V from that of the stack with no layer, for an unknown cause. So the zero of these shifts is unsure by about that much, and those from the blank were mostly more negative than the measured ones.", "threshold_shift_of_all_cells_V": {"mean": -0.289, "standard_error": 0.077, "cells": 128, "mean_from_the_stack_with_no_layer": -0.025}, "r2SCAN": {"vacuum_step_hafnia_less_silica_eV": -0.625, "slab_gap_eV": 4.148, "highest_filled_state_shares": {"O": 0.91, "Si": 0.0, "Hf": 0.04, "Lu": 0.04, "Mg": 0.01}, "lowest_empty_state_shares": {"O": 0.65, "Si": 0.24, "Hf": 0.02, "Lu": 0.02, "Mg": 0.07}, "threshold_shift_V": -0.429, "largest_force_left_eV_per_angstrom": 0.113, "dopants": {"Lu": {"effective_coordination_number": 5.49, "oxygen_bond_angstrom": 2.199, "share_of_its_oxygens_on_Si": 0.63, "share_of_its_oxygens_on_Hf": 0.47}, "Mg": {"effective_coordination_number": 3.67, "oxygen_bond_angstrom": 2.008, "share_of_its_oxygens_on_Si": 0.71, "share_of_its_oxygens_on_Hf": 0.21}}, "Si_O_Si_bridges": 39, "oxygens_on_one_Si": 17, "O_O_bonds": 0}, "structure_from_the_learned_potentials": {"cell_angstrom": [10.5, 10.5, 29.0], "elements": "O Si O O O Si Si Si Si O O Si O O Si O O Si O O O Si O O O O O Si Si Si O O O O O Si O Si O Si O O O Si Si O O O Si Si O O Si O Si O O O O O O Si O O Si O O O O O O Si Hf O O Hf O Hf O Hf O O Hf O Hf O O O O O Hf Hf Hf O O Hf O O O Hf O Hf O Hf O O O O Hf Hf Hf Hf O Hf O O O Hf O O O O O Hf O Hf O O O O Hf O O O O Hf O O O O O Hf O O Lu O Lu Lu Mg Mg Lu O O Mg O O O O O O O Mg", "tags": "000101101000011110101101111000110100010111000001100111101000011001010111222211211122221111112221221122221111221112222112212122111112211121222211111111111111111111", "positions_angstrom": [[9.705, 2.914, 5.58], [5.353, 4.503, 6.991], [2.316, 9.972, 6.105], [6.703, 4.304, 11.158], [0.91, 6.389, 7.921], [9.661, 4.06, 14.694], [7.17, 0.242, 13.265], [0.956, 6.766, 6.321], [3.437, 9.309, 14.749], [6.154, 0.969, 8.186], [7.594, 1.298, 6.018], [10.492, 2.656, 8.73], [0.578, 3.699, 7.635], [5.894, 9.243, 9.36], [4.707, 1.457, 12.094], [1.635, 7.23, 10.4], [1.88, 10.192, 10.772], [9.18, 1.547, 6.357], [5.741, 0.269, 12.443], [6.654, 5.392, 6.612], [3.722, 5.341, 14.034], [2.122, 0.003, 12.368], [1.204, 1.643, 9.108], [8.304, 10.047, 12.33], [9.925, 7.796, 14.952], [7.548, 1.77, 13.564], [1.548, 3.352, 11.848], [7.882, 5.614, 7.617], [3.874, 9.891, 6.641], [2.011, 6.292, 9.106], [1.336, 7.025, 13.174], [6.097, 6.567, 9.925], [5.508, 2.968, 6.474], [4.002, 7.809, 14.998], [10.183, 0.298, 6.007], [0.75, 9.684, 6.57], [4.953, 0.424, 5.939], [6.87, 7.932, 9.402], [9.308, 1.839, 7.955], [4.038, 6.206, 15.349], [9.858, 10.402, 10.23], [5.405, 5.68, 16.047], [0.666, 5.363, 5.498], [6.073, 1.426, 6.621], [3.725, 6.947, 6.804], [9.153, 5.271, 6.772], [5.13, 4.514, 8.612], [4.895, 2.855, 12.854], [0.866, 4.265, 10.804], [10.303, 4.247, 6.314], [4.221, 5.457, 6.346], [10.437, 5.556, 11.392], [0.843, 0.081, 9.568], [0.796, 0.253, 13.262], [6.315, 4.941, 9.735], [3.804, 10.355, 8.206], [10.073, 3.476, 10.093], [2.442, 7.147, 5.868], [4.506, 8.368, 6.566], [0.769, 9.697, 8.204], [0.193, 8.203, 6.104], [0.704, 7.023, 11.717], [8.101, 8.302, 10.41], [7.91, 7.113, 8.268], [4.909, 0.551, 9.155], [2.882, 9.283, 13.155], [7.689, 4.542, 8.838], [4.647, 1.425, 10.427], [3.37, 6.848, 8.4], [3.136, 1.249, 12.475], [10.211, 8.334, 11.849], [9.071, 9.315, 11.148], [0.783, 6.443, 23.063], [0.774, 2.441, 21.495], [0.782, 4.966, 21.679], [4.281, 1.189, 23.076], [9.48, 3.614, 19.794], [2.514, 10.036, 18.072], [2.532, 5.292, 23.495], [0.829, 2.273, 19.334], [4.196, 3.338, 17.617], [6.05, 8.308, 19.708], [6.03, 3.852, 21.969], [6.032, 0.04, 23.502], [0.779, 1.186, 23.075], [7.778, 10.219, 21.681], [5.984, 1.008, 19.753], [2.606, 3.578, 19.831], [2.502, 1.034, 19.581], [0.828, 3.911, 17.934], [6.003, 4.533, 17.62], [4.36, 2.034, 19.404], [7.781, 6.442, 23.066], [4.277, 7.69, 21.488], [0.781, 10.221, 21.674], [9.322, 4.688, 18.061], [2.529, 2.482, 23.45], [7.776, 2.442, 21.49], [0.89, 1.001, 17.616], [9.57, 10.192, 18.043], [6.033, 7.732, 23.443], [7.78, 1.19, 23.074], [4.282, 10.217, 21.687], [2.531, 3.85, 21.974], [7.804, 3.334, 17.649], [6.047, 2.818, 15.647], [2.102, 9.701, 15.637], [9.666, 2.559, 15.297], [6.03, 9.104, 21.971], [9.53, 9.106, 21.96], [4.364, 1.769, 15.966], [2.739, 4.783, 18.167], [8.292, 8.566, 17.569], [4.281, 6.437, 23.07], [2.524, 7.735, 23.441], [9.523, 2.486, 23.452], [7.776, 7.692, 21.481], [0.754, 7.651, 19.44], [7.455, 5.818, 18.291], [9.532, 5.297, 23.493], [4.28, 4.966, 21.68], [9.629, 1.108, 19.54], [9.531, 7.737, 23.431], [4.197, 7.56, 19.304], [4.277, 2.438, 21.49], [2.529, 9.103, 21.966], [9.784, 6.381, 19.028], [7.813, 0.735, 17.806], [4.618, 5.716, 18.614], [2.529, 8.88, 19.872], [7.869, 7.587, 19.21], [9.532, 0.042, 23.491], [6.031, 5.29, 23.494], [9.482, 8.868, 19.847], [3.832, 8.585, 17.722], [7.656, 2.037, 19.373], [2.526, 0.04, 23.494], [0.667, 4.416, 14.18], [7.78, 4.969, 21.678], [0.783, 7.691, 21.477], [6.028, 2.483, 23.445], [9.529, 3.854, 21.974], [6.02, 3.546, 19.627], [0.767, 8.884, 17.898], [0.818, 6.298, 15.18], [9.564, 10.45, 15.979], [0.79, 1.087, 15.418], [7.874, 1.463, 15.81], [8.595, 4.444, 11.588], [0.461, 8.864, 13.79], [2.775, 3.602, 13.494], [2.269, 6.372, 19.255], [4.462, 0.041, 14.964], [8.446, 8.783, 15.624], [9.557, 5.094, 16.002], [7.222, 10.013, 14.702], [4.109, 0.808, 17.652], [2.692, 5.893, 16.346], [8.494, 4.32, 13.57], [2.63, 2.356, 15.22], [1.958, 4.802, 9.732], [6.583, 3.466, 13.651]]}, "structure_after_r2SCAN": {"cell_angstrom": [10.5, 10.5, 29.0], "elements": "O Si O O O Si Si Si Si O O Si O O Si O O Si O O O Si O O O O O Si Si Si O O O O O Si O Si O Si O O O Si Si O O O Si Si O O Si O Si O O O O O O Si O O Si O O O O O O Si Hf O O Hf O Hf O Hf O O Hf O Hf O O O O O Hf Hf Hf O O Hf O O O Hf O Hf O Hf O O O O Hf Hf Hf Hf O Hf O O O Hf O O O O O Hf O Hf O O O O Hf O O O O Hf O O O O O Hf O O Lu O Lu Lu Mg Mg Lu O O Mg O O O O O O O Mg", "tags": "000101101000011110101101111000110100010111000001100111101000011001010111222211211122221111112221221122221111221112222112212122111112211121222211111111111111111111", "positions_angstrom": [[9.705, 2.914, 5.58], [5.353, 4.503, 6.991], [2.316, 9.972, 6.105], [6.678, 4.285, 11.152], [0.91, 6.389, 7.921], [9.698, 3.962, 14.585], [7.127, 0.191, 13.193], [0.956, 6.766, 6.321], [3.447, 9.148, 14.602], [6.154, 0.969, 8.186], [7.594, 1.298, 6.018], [10.492, 2.656, 8.73], [0.578, 3.699, 7.635], [5.874, 9.244, 9.343], [4.683, 1.398, 12.055], [1.646, 7.224, 10.397], [1.889, 10.133, 10.711], [9.18, 1.547, 6.357], [5.734, 0.201, 12.314], [6.654, 5.392, 6.612], [3.783, 5.234, 13.854], [2.138, -0.111, 12.31], [1.204, 1.643, 9.108], [8.32, 10.029, 12.312], [9.768, 7.624, 14.818], [7.488, 1.72, 13.5], [1.54, 3.278, 11.769], [7.882, 5.614, 7.617], [3.874, 9.891, 6.641], [2.011, 6.292, 9.106], [1.317, 7.022, 13.17], [6.1, 6.564, 9.915], [5.508, 2.968, 6.474], [4.025, 7.66, 14.87], [10.183, 0.298, 6.007], [0.75, 9.684, 6.57], [4.953, 0.424, 5.939], [6.855, 7.936, 9.392], [9.308, 1.839, 7.955], [4.048, 6.053, 15.209], [9.855, 10.418, 10.22], [5.407, 5.501, 15.905], [0.666, 5.363, 5.498], [6.073, 1.426, 6.621], [3.725, 6.947, 6.804], [9.153, 5.271, 6.772], [5.13, 4.514, 8.612], [4.875, 2.769, 12.85], [0.87, 4.26, 10.784], [10.303, 4.247, 6.314], [4.221, 5.457, 6.346], [10.452, 5.544, 11.372], [0.84, 0.082, 9.559], [0.816, 0.147, 13.2], [6.306, 4.94, 9.734], [3.804, 10.355, 8.206], [10.056, 3.484, 10.075], [2.442, 7.147, 5.868], [4.506, 8.368, 6.566], [0.769, 9.697, 8.204], [0.193, 8.203, 6.104], [0.708, 7.015, 11.707], [8.082, 8.325, 10.383], [7.91, 7.113, 8.268], [4.909, 0.551, 9.155], [2.933, 9.164, 13.012], [7.689, 4.542, 8.838], [4.618, 1.462, 10.39], [3.37, 6.848, 8.4], [3.119, 1.165, 12.427], [10.193, 8.305, 11.8], [9.075, 9.311, 11.116], [0.774, 6.136, 22.89], [0.766, 2.134, 21.322], [0.774, 4.659, 21.506], [4.272, 0.882, 22.902], [9.479, 3.332, 19.641], [2.523, 9.754, 17.891], [2.524, 4.986, 23.322], [0.828, 1.997, 19.177], [4.181, 3.086, 17.468], [6.041, 8.011, 19.547], [6.021, 3.545, 21.796], [6.024, -0.266, 23.328], [0.77, 0.879, 22.902], [7.77, 9.913, 21.508], [5.967, 0.73, 19.564], [2.6, 3.302, 19.657], [2.499, 0.746, 19.421], [0.82, 3.635, 17.768], [6.003, 4.271, 17.44], [4.342, 1.76, 19.234], [7.772, 6.135, 22.892], [4.269, 7.383, 21.314], [0.772, 9.914, 21.5], [9.322, 4.428, 17.936], [2.521, 2.176, 23.276], [7.767, 2.135, 21.316], [0.878, 0.738, 17.479], [9.569, 9.926, 17.869], [6.024, 7.425, 23.27], [7.771, 0.884, 22.9], [4.273, 9.91, 21.513], [2.522, 3.544, 21.8], [7.847, 3.051, 17.477], [6.044, 2.715, 15.612], [2.115, 9.515, 15.51], [9.717, 2.44, 15.142], [6.022, 8.797, 21.798], [9.521, 8.8, 21.786], [4.365, 1.608, 15.829], [2.724, 4.515, 17.989], [8.256, 8.323, 17.409], [4.273, 6.13, 22.897], [2.516, 7.428, 23.267], [9.514, 2.18, 23.278], [7.768, 7.385, 21.307], [0.748, 7.394, 19.269], [7.453, 5.538, 18.133], [9.523, 4.99, 23.32], [4.271, 4.659, 21.507], [9.624, 0.826, 19.378], [9.522, 7.43, 23.257], [4.19, 7.276, 19.132], [4.269, 2.131, 21.317], [2.521, 8.796, 21.792], [9.777, 6.124, 18.874], [7.815, 0.466, 17.638], [4.601, 5.434, 18.453], [2.515, 8.6, 19.69], [7.865, 7.315, 19.031], [9.523, -0.264, 23.318], [6.022, 4.984, 23.32], [9.482, 8.604, 19.665], [3.858, 8.324, 17.555], [7.647, 1.752, 19.212], [2.517, -0.267, 23.321], [0.692, 4.374, 14.086], [7.772, 4.662, 21.505], [0.774, 7.384, 21.304], [6.019, 2.176, 23.271], [9.52, 3.547, 21.801], [6.026, 3.259, 19.437], [0.766, 8.586, 17.685], [0.771, 6.258, 15.135], [9.575, 10.26, 15.777], [0.813, 0.966, 15.329], [7.912, 1.375, 15.721], [8.592, 4.399, 11.521], [0.284, 8.835, 13.796], [2.74, 3.514, 13.447], [2.242, 6.101, 19.056], [4.444, -0.094, 14.797], [8.3, 8.634, 15.484], [9.568, 4.949, 15.912], [7.138, 9.956, 14.62], [4.079, 0.57, 17.46], [2.708, 5.696, 16.192], [8.516, 4.225, 13.485], [2.623, 2.229, 15.143], [1.96, 4.794, 9.712], [6.563, 3.438, 13.594]]}, "run_times": ["melt and quench of 2 cells with the learned potential PET-MAD, 64 runs (162 atoms): 2,270 to 4,951 s each on 4 vCPUs (AMD EPYC, Intel Xeon).", "r²SCAN relaxation, 128 runs (162 atoms): 87 to 965 s each on 16 vCPUs (AMD EPYC, Intel Xeon).", "HSE06 single point, 4 runs (162 atoms): 624 to 1,263 s each on 16 vCPUs (AMD EPYC, Intel Xeon)."]}